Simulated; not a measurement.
{"formula": "TiPt9In2", "space_group": "P4/mmm", "property": "optical response and colour of a metal", "method": {"name": "r²SCAN", "program": "dft", "known_error": "In our tests on 21 metals, its reflectance near 633 nm missed the measured one by 4 percentage points in the median, but by 19 to 28 in copper, TiN and AuAl₂, and in an earlier test by 38 in VN."}, "notes": ["The spectrum is that of independent particles, without local fields or spin–orbit coupling. The free electrons' damping isn't calculated, but taken as 0.1 eV. The transitions between bands are smeared by 0.1 eV, and their lifetimes, which would smooth peaks and dips, are left out.", "A reflectance is a flat surface's at normal incidence, and the colour is that of its mirror reflection in daylight. They and ε are means over polarisations. The film is free-standing and has that mean ε, and the sunlight is AM1.5G. The sphere is far smaller than the wavelength, and a value for a range is a mean over photon energy. The dip is the lowest clear local minimum from 390 to 750 nm, and its place is only rough.", "The lowest plasmon is taken as the first energy at which ε₁ rises through zero with an ε₂ under 2, or under 5 if that zero is sharp. The strongest peak of energy loss can lie far higher. Over 8 eV ε₁ often grazes zero, so the plasmon can be many eV wide, and another zero could have counted. Its energy hasn't been tested against measurement."], "values": {"unscreened_plasma_energy_of_free_electrons_eV": 3.48, "least_unscreened_plasma_energy_over_polarisations_eV": 3.11, "polarisation_of_plasmon_and_onset": "across c", "lowest_plasmon_eV": 23.81, "interband_onset_eV": null, "reflectance_percent": {"450 nm": 62, "550 nm": 67, "633 nm": 63, "650 nm": 63}, "permittivity_at_633_nm": {"ε1": 5.9, "ε2": 43}, "dip_in_reflectance": {"wavelength_nm": 410, "reflectance_percent": 59}, "interband_ε2": {"0.5 eV": 30, "0.75 eV": 41, "1 eV": 35, "1.25 eV": 36, "1.5 eV": 40, "2 eV": 43, "3 eV": 18, "5 eV": 6.1}, "colour_CIELAB": {"L*": 85, "a*": -4, "b*": 3, "C*": 5}, "sunlight_absorbed_by_an_opaque_piece_percent": 38, "daylight_through_a_10_nm_film_percent": 10, "width_of_hyperbolic_range_eV": 0.0, "absorption_of_a_small_sphere_in_water_um2_per_um3": {"400 to 700 nm": 9.8, "700 to 1350 nm": 2.8}, "mean_interband_ε2_from_800_to_2500_nm": 37}, "structure": {"cell": {"a": 3.982, "c": 11.945}, "sites": [["Ti", "1a", 0, 0, 0], ["Pt", "1c", 0.5, 0.5, 0], ["Pt", "2e", 0, 0.5, 0.5], ["Pt", "2h", 0.5, 0.5, 0.3291], ["Pt", "4i", 0, 0.5, 0.157], ["In", "2g", 0, 0, 0.3322]], "relaxed_in": "r²SCAN", "starting_structure": "a calculated one from the Alexandria database"}, "ground_state": {"method": "r²SCAN", "program": "dft", "energy_above_hull_meV_per_atom": 0, "magnetic_order": "none"}, "notes_on_the_results": {"notes": ["The free electrons' plasma energy is 3.48 eV (3.6 across c and 3.1 along c). The plasmon is given for light polarised across c, where the crystal conducts best. That polarisation's ε₁ first rises through zero at 0.52 eV, but with an ε₂ of 35 that is too damped to count as a plasmon. The lowest zero that is sharp, or has little loss, is the plasmon at 23.81 eV.", "Up to 8 eV, the mean ε₂ of the transitions between bands has a local peak of 43 at 2.0 eV. For light polarised across c, the ε₂ of the transitions between bands is already over 1 at 0.3 eV, the lowest energy that is looked at, so no onset is given. A clear window, in which it stays under 1 just above the plasmon, is looked for only where the plasmon lies under 5 eV.", "At 633 nm, depending on the polarisation, it reflects 65% across c and 61% along c, a contrast of 4 points.", "The absorption of a small sphere of it in water has no strong, clear peak between 0.5 and 5 eV, but rises to 78 μm² per μm³ by 5 eV. The sphere's plasmon needs ε₁ near −3.5 and a small ε₂.", "From 6.08 eV to 6.19 eV, ε₁ is negative for one polarisation and positive for another, and that is the widest of several such stretches. But to count as hyperbolic it has to be larger in size than ε₂ in both, and no such range is 0.05 eV wide. Within that stretch it comes nearest at 6.12 eV, where ε is −0.12 + 5.9i across c and 0.11 + 6.0i along c."]}, "run_times": {"this_property": ["r²SCAN single point with independent-particle optics (12 atoms, 324 k-points, 162-point k-mesh for the optics, 209 bands, k·p interpolation between the k-points): 3.0 min on 4 vCPUs (AMD EPYC)."]}}